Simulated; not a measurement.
{"material": "amorphous Zr₂₃Si₂₁Te₅₆ oxide", "family": "optical oxide films and glasses", "design": {"base": "Te", "second": "Si", "second_percent": 21, "third": "Zr", "third_percent": 23, "fourth": null, "fourth_percent": 0}, "nominal_atomic_percent": {"O": 66.67, "Si": 7.0, "Te": 18.67, "Zr": 7.67}, "method": "One cell of this glass, which learned potentials quenched from the melt and DFT then relaxed. One cell's values scatter about the glass's. Springs kept the hot anions from pairing. So fast a quench leaves more disorder than a real glass has, and the composition may really crystallise or unmix. VASP then calculated the cells in r²SCAN+rVV10 at one k-point, without spin. A cell counts as relaxed if no force is over 0.15 eV/Å. A learned potential proposes how the ions follow a strain or a field, and directions in which it slides are pinned. That can leave one cell's modulus a fifth too high. The moduli are Voigt's averages, an upper bound. Neighbours are counted within 1.32 times the cation's usual distance to its three nearest anions, and their means are over the cations. The mean bond length averages each kind of bond's median. The formation energy is from the elements' crystals and molecules, whose runs had their own cutoff and k-meshes, with no correction. The electrons' responses are plain r²SCAN's. The spectrum is of independent electrons on a finer mesh, with the empty bands raised by HSE06's shift. Tauc's line is fitted where α is 30,000 to 200,000 per cm, and no gap is given where it ends well below the cells' lowest transitions. The index is at 633 nm, from ε∞ in a finite field, with that spectrum's dispersion.", "check_against_measurements": {"summary": "Against measurements on dense films and bulk glasses of oxides and oxynitrides, this method's mean error, and its root-mean-square error in a change, were: density 1% low and 5% (45 cases); Young's modulus 18% low and 21% (29 cases); index 1% high and 3% (34 cases); dielectric constant κ 3% low and 37% (76 cases); Tauc gap 13% low and 23% (31 cases, and 1 with no value). Over amorphous materials of all sorts, they were 1% high and 2% for 50 bond lengths, and 1% high and 13% for 53 coordination numbers. No formation energy or thermal conductivity was compared.", "properties": {"density": {"bar": "met", "least_change_taken_as_resolved": "12%"}, "Young's modulus": {"bar": "missed, with an error in a change of 21% (23% among films), against a bar of 11% and 64% for predicting no change", "least_change_taken_as_resolved": "26%"}, "refractive index": {"bar": "missed, with an error in a change of 4.1% among films, against a bar of 3.5% and 19% for predicting no change", "least_change_taken_as_resolved": "7%"}, "dielectric constant κ": {"bar": "missed, with an error in a change of 37% (45% among films), against a bar of 15% and 90% for predicting no change", "least_change_taken_as_resolved": "57%"}, "Tauc gap": {"bar": "missed, with an error in a change of 23%, against a bar of 9% and 39% for predicting no change", "least_change_taken_as_resolved": "26%"}, "mean bond length": {"bar": "missed, with an error in a change of 2.7% among films, against a bar of 2% and 22% for predicting no change", "least_change_taken_as_resolved": "4%"}, "mean coordination number": {"bar": "missed, with an error in a change of 13% (15% among films), against a bar of 10% and 69% for predicting no change", "least_change_taken_as_resolved": "17%"}}}, "atoms_in_the_cell": {"O": 66, "Si": 7, "Te": 19, "Zr": 7}, "density_g_per_cm3": 4.958, "youngs_modulus_gpa": 71.634, "mean_coordination": 4.576, "mean_bond_length_angstrom": 1.953, "formation_energy_ev_per_atom": -2.042, "bulk_modulus_gpa": 42.689, "shear_modulus_gpa": 29.351, "failures": [], "structure_from_the_learned_potential": {"cubic_cell_side_angstrom": 11.187, "positions_angstrom": {"O": [[5.378, 8.504, 4.334], [9.187, 0.834, 6.181], [5.15, 6.473, 10.579], [9.848, 11.15, 8.626], [5.491, 7.539, 1.831], [4.905, 5.391, 8.179], [0.098, 4.14, 4.306], [0.185, 1.498, 4.113], [6.284, 8.738, 9.831], [2.628, 6.297, 9.434], [4.549, 4.799, 1.406], [4.007, 8.163, 8.378], [8.25, 10.438, 10.621], [9.358, 8.6, 9.119], [1.168, 1.316, 8.347], [7.585, 10.089, 5.15], [9.213, 4.572, 2.46], [3.342, 4.279, 3.682], [9.794, 5.531, 7.576], [2.956, 1.878, 6.388], [2.56, 11.106, 10.581], [2.316, 3.935, 0.493], [7.832, 1.84, 9.258], [4.841, 6.197, 5.628], [2.098, 3.756, 9.01], [8.928, 5.055, 5.073], [0.602, 10.702, 6.228], [4.38, 0.942, 0.984], [1.183, 8.799, 10.015], [10.966, 2.776, 6.586], [2.489, 7.545, 5.884], [1.943, 0.262, 2.242], [5.029, 11.055, 9.699], [0.378, 5.413, 1.621], [10.518, 2.747, 9.579], [7.143, 4.621, 9.796], [10.956, 2.802, 0.989], [2.915, 10.979, 4.667], [6.989, 1.084, 0.75], [3.301, 4.45, 6.364], [7.487, 10.25, 8.041], [1.222, 5.366, 7.119], [5.313, 11.148, 6.277], [0.251, 7.615, 7.951], [5.961, 10.967, 3.292], [1.313, 6.179, 3.773], [4.619, 1.526, 4.546], [2.712, 6.843, 0.802], [10.082, 10.013, 4.39], [1.367, 8.805, 3.795], [3.965, 9.55, 2.296], [7.223, 5.73, 6.907], [0.057, 0.279, 11.096], [10.534, 8.701, 0.467], [3.283, 10.743, 7.269], [8.206, 1.601, 3.293], [3.875, 2.171, 9.943], [7.975, 8.085, 0.872], [6.112, 8.191, 6.926], [8.386, 3.349, 7.034], [3.403, 7.156, 3.37], [8.278, 10.331, 2.024], [6.128, 5.435, 3.559], [8.3, 3.164, 0.569], [10.797, 6.898, 5.559], [10.929, 10.342, 2.211]], "Si": [[8.583, 4.894, 6.66], [3.996, 0.69, 10.626], [11.116, 6.325, 7.031], [4.553, 8.24, 2.974], [8.703, 10.112, 9.098], [2.079, 7.5, 4.341], [3.764, 0.578, 5.851]], "Te": [[9.277, 10.112, 6.069], [1.286, 10.217, 0.8], [9.535, 8.884, 2.083], [1.457, 10.661, 7.911], [6.47, 7.256, 5.367], [6.789, 9.517, 0.3], [0.768, 2.041, 10.584], [10.429, 5.821, 3.902], [10.091, 2.637, 4.807], [3.518, 4.084, 10.233], [6.413, 6.178, 8.966], [6.628, 0.633, 4.803], [3.558, 7.663, 10.417], [10.893, 7.678, 9.853], [8.714, 1.09, 1.577], [10.066, 4.513, 0.794], [6.868, 2.682, 10.596], [4.669, 4.299, 4.958], [6.137, 5.713, 1.684]], "Zr": [[9.477, 1.923, 8.032], [2.444, 5.373, 2.067], [0.867, 10.736, 4.067], [4.011, 0.317, 2.833], [5.426, 9.77, 8.118], [1.739, 3.211, 7.127], [3.213, 6.384, 7.351]]}}, "structure_relaxed_by_dft": {"cubic_cell_side_angstrom": 11.307, "positions_angstrom": {"O": [[5.453, 8.547, 4.384], [9.3, 0.887, 6.256], [5.151, 6.546, 10.655], [9.887, 0.02, 8.707], [5.537, 7.562, 1.887], [4.93, 5.428, 8.254], [0.156, 4.22, 4.491], [0.258, 1.548, 4.167], [6.321, 8.834, 9.944], [2.626, 6.396, 9.515], [4.625, 4.835, 1.44], [4.077, 8.227, 8.45], [8.296, 10.557, 10.708], [9.468, 8.764, 9.175], [1.249, 1.32, 8.411], [7.672, 10.253, 5.223], [9.512, 4.442, 2.553], [3.375, 4.416, 3.753], [9.889, 5.584, 7.637], [3.023, 1.924, 6.434], [2.542, 11.244, 10.72], [2.396, 3.943, 0.502], [7.934, 1.942, 9.391], [4.894, 6.264, 5.701], [2.208, 3.757, 9.101], [9.052, 5.116, 5.132], [0.61, 10.875, 6.274], [4.444, 0.846, 0.986], [1.139, 8.912, 10.092], [11.116, 2.78, 6.666], [2.497, 7.551, 5.944], [1.964, 0.2, 2.245], [4.994, 11.124, 9.762], [0.472, 5.391, 1.609], [10.691, 2.739, 9.621], [7.158, 4.705, 9.906], [11.112, 2.8, 0.915], [2.918, 11.128, 4.688], [7.086, 1.142, 0.749], [3.301, 4.528, 6.414], [7.516, 10.373, 8.146], [1.226, 5.393, 7.267], [5.335, 11.255, 6.312], [0.223, 7.67, 8.033], [6.018, 11.062, 3.363], [1.309, 6.272, 3.765], [4.654, 1.501, 4.56], [2.801, 6.878, 0.794], [10.181, 10.226, 4.437], [1.38, 8.912, 3.916], [4.03, 9.618, 2.358], [7.3, 5.802, 6.961], [0.048, 0.285, 11.218], [10.594, 8.832, 0.446], [3.282, 10.862, 7.283], [8.182, 1.608, 3.342], [3.938, 2.159, 10.108], [8.034, 8.238, 0.872], [6.174, 8.306, 6.96], [8.498, 3.406, 7.085], [3.423, 7.249, 3.417], [8.38, 10.499, 2.0], [6.162, 5.477, 3.63], [8.381, 3.266, 0.584], [10.965, 6.907, 5.628], [11.053, 10.439, 2.229]], "Si": [[8.669, 4.963, 6.717], [4.016, 0.647, 10.749], [11.239, 6.356, 7.13], [4.613, 8.297, 3.028], [8.764, 10.257, 9.175], [2.092, 7.569, 4.391], [3.792, 0.593, 5.875]], "Te": [[9.369, 10.301, 6.102], [1.271, 10.331, 0.795], [9.618, 9.037, 2.052], [1.48, 10.795, 7.935], [6.526, 7.319, 5.449], [6.853, 9.633, 0.262], [0.774, 2.015, 10.665], [10.575, 5.854, 4.0], [10.295, 2.678, 4.884], [3.582, 4.045, 10.367], [6.41, 6.227, 9.072], [6.659, 0.643, 4.864], [3.572, 7.715, 10.509], [10.969, 7.81, 9.918], [8.768, 1.143, 1.655], [10.257, 4.524, 0.849], [6.97, 2.742, 10.755], [4.68, 4.383, 5.046], [6.19, 5.753, 1.768]], "Zr": [[9.535, 1.977, 8.115], [2.499, 5.429, 2.076], [0.873, 10.853, 4.097], [4.065, 0.266, 2.857], [5.475, 9.85, 8.194], [1.785, 3.229, 7.218], [3.219, 6.447, 7.457]]}}, "run_times": ["melt and quench on the learned potential PET-MAD-S 1.6 (with VASP's single points, to correct its pressure), 6 runs (99 to 102 atoms): 3,702 to 7,761 s each on 4 vCPUs (AMD EPYC, Intel Xeon).", "r²SCAN+rVV10 relaxation in VASP, 6 runs (99 to 102 atoms): 345 to 1,336 s each on 16 vCPUs (AMD EPYC, Intel Xeon).", "r²SCAN response to a field in VASP, 4 runs (99 to 102 atoms): 1,117 to 4,078 s each on 16 vCPUs (AMD EPYC, Intel Xeon).", "r²SCAN+rVV10 force constants in VASP, 4 runs (99 to 102 atoms): 553 to 764 s each on 16 vCPUs (AMD EPYC).", "r²SCAN+rVV10 elastic constants in VASP, 6 runs (99 to 102 atoms): 721 to 3,589 s each on 16 vCPUs (AMD EPYC, Intel Xeon).", "HSE06 levels in VASP, 4 runs (99 to 102 atoms): 122 to 266 s each on 16 vCPUs (AMD EPYC, Intel Xeon).", "r²SCAN optical spectrum in VASP, 4 runs (99 to 102 atoms): 492 to 779 s each on 16 vCPUs (AMD EPYC, Intel Xeon)."]}